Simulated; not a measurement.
{"formula": "MgCdTe2", "space_group": "Cm", "property": "refractive index and optical absorption", "method": {"name": "r²SCAN+rVV10 by independent particles, moved to HSE06's gap, without excitons, local fields, phonons or spin–orbit coupling", "program": "dft", "known_error": "In our tests on 54 crystals with direct gaps over 1.2 eV, it missed the refractive index measured below the gap by 3% on average, while Abbe numbers were about a quarter too high, and absorption near the edge was often only half the measured."}, "notes": ["The onsets share the error of HSE06's gap. In our tests on 150 semiconductors to which it gave 1 to 4 eV, HSE06 missed the measured gap by 0.3 eV on average, and was up to about 1 eV too narrow in ionic ones.", "The remaining notes are on the crystal's structure and ground state.", "The gap in r²SCAN+rVV10 is typically 20 to 30% too narrow, by our tests.", "With spin–orbit coupling a gap in r²SCAN+rVV10 is usually too narrow, so it needn't be nearer the real one than the gap without."], "caution": "Some of these results are doubtful; see the notes after them.", "values": {"refractive_index_at_long_wavelengths": 2.46, "electronic_permittivity": 6.04, "refractive_index_at_589_nm": 2.69, "refractive_index_at_589_nm_by_polarisation": {"at 4° from a": 2.68, "nearly perpendicular to the ab plane": 2.69, "along b": 2.7}, "birefringence_at_long_wavelengths": 0.006, "birefringence_at_589_nm": 0.02, "abbe_number": null, "onset_of_direct_absorption_at_1_per_μm_eV": 2.44, "onset_above_band_gap_eV": 0.05, "onset_of_direct_absorption_at_10_per_μm_eV": 3.21, "direct_absorption_at_589_nm_per_μm": 0, "efficiency_of_an_ideal_solar_cell_0.5_μm_thick_by_direct_absorption_percent": 13.4}, "structure": {"cell": {"a": 15.197, "b": 4.586, "c": 7.92, "beta": 100.07}, "sites": [["Mg", "2a", 0, 0, 0], ["Mg", "2a", 0.2507, 0, 0.7508], ["Cd", "2a", 0.5011, 0, 0.5003], ["Cd", "2a", 0.7504, 0, 0.2471], ["Te", "2a", 0.065, 0, 0.6922], ["Te", "2a", 0.3123, 0, 0.4398], ["Te", "2a", 0.5613, 0, 0.1826], ["Te", "2a", 0.814, 0, 0.9322]], "relaxed_in": "r²SCAN+rVV10", "starting_structure": "a calculated one from the Alexandria database"}, "ground_state": {"method": "r²SCAN+rVV10", "program": "dft", "energy_above_hull_meV_per_atom": 2, "magnetic_order": "none"}, "notes_on_the_results": {"notes": ["Every transition is moved up by 0.34 eV, which makes the least direct gap 2.39 eV, as in HSE06. That is also its band gap.", "The transition across r²SCAN+rVV10's least direct gap, at Γ, is allowed: its Kane energy 2|p|²/m is 11.80 eV, as a mean over polarisations. That is summed over the 3 transitions within about 0.03 eV of the lowest.", "The polarisations' onsets lie close together: their spread, from where one reaches 1 per μm to where all do, is 0.04 eV.", "Up to 9 eV, the mean ε₂, smoothed, has peaks of 7.3 at 3.9 eV, 13 at 5.1 eV and 9.0 at 6.7 eV.", "The mean index rises by 0.2513 from 656 to 486 nm, for an Abbe number of 6.7, which doesn't count, since the crystal absorbs at or near those wavelengths.", "Sunlight (AM1.5G) offers 7.7 mA/cm² above the band gap of 2.39 eV, of which a film 500 nm thick on a mirror, with no reflection at its front, absorbs 7.0. With only the radiative loss of a perfect absorber with that gap, a film's efficiency would be 13.4%.", "Spin–orbit coupling, which is left out, narrows the least direct gap by 0.28 eV, and may move the onsets by as much."]}, "run_times": {"this_property": ["HSE06 single point with band energies (8 atoms, 36 k-points, bands at 3 k-points): 46 s on 16 vCPUs (Intel Xeon).", "r²SCAN+rVV10 single point with independent-particle optics, 2 runs (8 atoms, 72 k-points): 44 s (1 k-point for the optics, 17 empty bands) and 6.0 min (47 empty bands) on 4 vCPUs (AMD EPYC).", "Together these used 39 vCPU-minutes."]}}